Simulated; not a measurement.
{"formula": "NaGd3Ti2Sb2O14", "space_group": "C2/m", "property": "Mössbauer parameters", "of": {"nucleus": "155Gd"}, "method": {"name": "r²SCAN", "program": "dft", "known_error": "In our tests its isomer shifts missed 17 measured ones by 0.02 mm/s on average, of a range of 0.7."}, "notes": ["The parameters are for atoms at rest. Velocities are for the γ ray of 86.5 keV. The coupling is eQVzz, for the ground level's tabulated quadrupole moment Q of +1270 mb (Stone, IAEA, INDC(NDS)-0833, 2021). A site's number counts its element's sites in the structure's order.", "The isomer shift is against a source in SmPd₃, from the density at the nucleus by a straight line that is fitted to the measured shifts of 17 sites. Thirteen of those sites are in closely related silicides, and none is in an oxide. In our tests on three metals, Vzz was 0.4 to 1.6 times the measured one.", "Spin–orbit coupling is left out, which can move the gradients at and beside Gd and Sb. In our tests it moved some heavy elements' by next to nothing, and Bi's in Bi₂Se₃ by over half.", "The gradients are those of the magnetic state, whose order, uneven filling of the orbitals or slight distortion can give a site a gradient or an asymmetry that the structure's symmetry forbids.", "The remaining notes are on the crystal's structure and ground state.", "The gap in r²SCAN is typically 20 to 30% too narrow, by our tests.", "r²SCAN can choose the wrong magnetic order, or give one to a crystal that really has none."], "caution": "The crystal's structure or ground state is in some doubt; see the notes after the results.", "structure": {"cell": {"a": 12.477, "b": 7.33, "c": 7.197, "beta": 124.6}, "sites": [["Na", "2a", 0, 0, 0], ["Gd", "2c", 0, 0, 0.5], ["Gd", "4e", 0.25, 0.25, 0], ["Ti", "2b", 0, 0.5, 0], ["Ti", "2d", 0, 0.5, 0.5], ["Sb", "4f", 0.25, 0.25, 0.5], ["O", "4i", 0.1305, 0, 0.8713], ["O", "4i", 0.1727, 0, 0.4278], ["O", "4i", 0.4291, 0, 0.1815], ["O", "8j", 0.1236, 0.2996, 0.5761], ["O", "8j", 0.1297, 0.3081, 0.1784]], "relaxed_in": "r²SCAN", "starting_structure": "a calculated one from the Alexandria database"}, "values": {"sites": {"Gd1": {"isomer_shift_mm_per_s": 0.59, "quadrupole_coupling_mm_per_s": -15.65, "Vzz_1e21_V_per_m2": -35.6, "asymmetry": 0.32, "Vzz_axis": "towards a neighbouring O"}, "Gd2": {"isomer_shift_mm_per_s": 0.6, "quadrupole_coupling_mm_per_s": -15.41, "Vzz_1e21_V_per_m2": -35.0, "asymmetry": 0.33, "Vzz_axis": "towards a neighbouring O"}}, "mean_isomer_shift_mm_per_s": 0.6}, "ground_state": {"method": "r²SCAN", "program": "dft", "energy_above_hull_meV_per_atom": 0, "magnetic_order": "ferrimagnetic", "kind_of_order_is_decided_in_this_method": false}, "notes_on_the_results": {"notes": ["No hyperfine field is given, since in our tests at Eu and Gd its contact part was 3 to 8 times the whole measured field.", "The remaining notes are on the crystal's structure and ground state.", "The magnetic order is undecided, since the lowest states are too close to rank with confidence."]}, "run_times": {"this_property": ["r²SCAN single point with electric field gradients (22 atoms, 144 k-points, spin-polarised): 80 s on 16 vCPUs (Intel Xeon)."]}}